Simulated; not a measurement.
{"formula": "Cs8Ga5H15", "space_group": "Fd-3", "property": "refractive index and optical absorption", "method": {"name": "r²SCAN by independent particles, moved to HSE06's gap, without excitons, local fields, phonons or spin–orbit coupling", "program": "dft", "known_error": "In our tests on 54 crystals with direct gaps over 1.2 eV, it missed the refractive index measured below the gap by 3% on average, while Abbe numbers were about a quarter too high, and absorption near the edge was often only half the measured."}, "notes": ["The onsets share the error of HSE06's gap. In our tests on 150 semiconductors to which it gave 1 to 4 eV, HSE06 missed the measured gap by 0.3 eV on average, and was up to about 1 eV too narrow in ionic ones.", "Coordinates of k are in the reciprocal axes of the conventional cell.", "The remaining notes are on the crystal's structure and ground state.", "The gap in r²SCAN is typically 20 to 30% too narrow, by our tests."], "structure": {"origin_choice": 2, "cell": {"a": 17.268}, "sites": [["Cs", "16c", 0, 0, 0], ["Cs", "48f", 0.4496, 0.125, 0.125], ["Ga", "8a", 0.125, 0.125, 0.125], ["Ga", "32e", 0.2082, 0.2082, 0.2082], ["H", "8b", 0.625, 0.625, 0.625], ["H", "16d", 0.5, 0.5, 0.5], ["H", "96g", 0.0451, 0.0572, 0.3015]], "relaxed_in": "r²SCAN", "starting_structure": "a measured one, of the deuterated compound, from the Crystallography Open Database"}, "values": {"refractive_index_at_long_wavelengths": 1.9, "electronic_permittivity": 3.61, "refractive_index_at_589_nm": 1.99, "abbe_number": 13, "onset_of_direct_absorption_at_1_per_μm_eV": 3.47, "onset_above_band_gap_eV": 0.05, "onset_of_direct_absorption_at_10_per_μm_eV": 3.9, "direct_absorption_at_589_nm_per_μm": 0, "efficiency_of_an_ideal_solar_cell_0.5_μm_thick_by_direct_absorption_percent": 1.4}, "ground_state": {"method": "r²SCAN", "program": "dft", "energy_above_hull_meV_per_atom": 0, "magnetic_order": "none"}, "notes_on_the_results": {"notes": ["Every transition is moved up by 0.40 eV, which makes the least direct gap 3.44 eV, as in HSE06. That is also its band gap, to within 0.02 eV.", "The transition across r²SCAN's least direct gap, at a point near k = (0.53, 0, 0), is weak: its Kane energy 2|p|²/m is 0.01 eV, as a mean over polarisations. That is summed over the 2 transitions within about 0.03 eV of the lowest. The first transition at that point whose mean Kane energy is 1 eV or more lies 0.66 eV higher.", "Up to 10 eV, the mean ε₂, smoothed by 0.1 eV, has peaks of 5.2 at 4.6 eV, 4.0 at 6.3 eV and 4.3 at 7.0 eV."]}, "run_times": {"this_property": ["HSE06 single point with band energies (56 atoms, 2×2×2 k-mesh, bands at 2 k-points): 34 s on 32 vCPUs (AMD EPYC).", "r²SCAN single point with independent-particle optics (56 atoms, 16 k-points, 389 bands, k·p interpolation between the k-points): 30 s on 16 vCPUs (AMD EPYC).", "r²SCAN single point with independent-particle optics (56 atoms, 16 k-points, 1 k-point for the optics, 106 empty bands): 26 s on 16 vCPUs (AMD EPYC).", "Together these used 33 vCPU-minutes."]}}